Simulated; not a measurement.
{"formula": "La2Pd4Zn3Ga", "space_group": "P-4m2", "property": "plasma frequency and Fermi velocity", "method": {"name": "r²SCAN", "program": "The DFT code and BoltzTraP2 26.3.1", "known_error": "In our tests on 28 metals, its plasma frequencies missed the measured ones by 13% in the median and were mostly too high, most of all in the magnets Fe and FeSn, at 1.7 and 2.6 times the measured."}, "notes": ["BoltzTraP2 interpolated the bands from 276 irreducible k-points. The sums over the Fermi surface are at 300 K, without spin–orbit coupling. The plasma frequency is Drude's, unscreened. All electrons are taken to have one mean free path λ, which isn't calculated. Correlations that make electrons heavier are left out."], "structure": {"cell": {"a": 4.319, "c": 10.378}, "sites": [["La", "2g", 0, 0.5, 0.2477], ["Pd", "1a", 0, 0, 0], ["Pd", "1b", 0.5, 0.5, 0], ["Pd", "2g", 0, 0.5, 0.6304], ["Zn", "1c", 0.5, 0.5, 0.5], ["Zn", "2g", 0, 0.5, 0.8725], ["Ga", "1d", 0, 0, 0.5]], "relaxed_in": "r²SCAN", "starting_structure": "a calculated one from the Alexandria database"}, "values": {"plasma_frequency_eV": 4.04, "rms_fermi_velocity_1e5_m_per_s": 4.78, "resistivity_times_mean_free_path_1e-16_ohm_m2": 15.3, "lowest_plasma_frequency_eV": 3.12, "highest_plasma_frequency_eV": 4.43, "resistivity_times_mean_free_path_along_best_axis_1e-16_ohm_m2": 12.4, "resistivity_times_mean_free_path_along_worst_axis_1e-16_ohm_m2": 29.2}, "ground_state": {"method": "r²SCAN", "program": "dft", "energy_above_hull_meV_per_atom": 29, "magnetic_order": "none"}, "notes_on_the_results": {"notes": ["The plasma frequency is 4.43 eV in the ab plane and 3.12 along c, with a root mean square of 4.04. On their own k-mesh, these sums have 0.53 states per eV and atom at the Fermi level.", "The resistivity times λ is 12.4 × 10⁻¹⁶ Ω m² in the ab plane and 29.2 along c, with a harmonic mean of 15.3."]}, "run_times": {"this_property": ["r²SCAN single point with band energies (10 atoms, 256 k-points, bands at 50 k-points): 46 s on 4 vCPUs (Intel Xeon).", "r²SCAN single point with band energies, 4 runs (10 atoms, 256 k-points): from 11 s (bands at 115 k-points) to 71 s (bands at 320 k-points) on 16 vCPUs, summing to 2.8 min.", "BoltzTraP2, band interpolation and Boltzmann transport, 3 runs (10 atoms, 10 bands): from 7 s (276 irreducible k-points) to 8 s (115 irreducible k-points) on 4 vCPUs (AMD EPYC), summing to 23 s.", "Together these used 49 vCPU-minutes."]}}